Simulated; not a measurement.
{"material": "amorphous Si₈₉Al₆B₅ oxynitride with 74% N", "family": "silicate glasses and oxynitrides", "design": {"base": "Si", "second": "B", "second_percent": 5, "third": "Al", "third_percent": 6, "fourth": null, "fourth_percent": 0, "nitrogen": 74}, "nominal_atomic_percent": {"Al": 2.48, "B": 2.07, "N": 43.42, "O": 15.25, "Si": 36.78}, "method": "One cell of this glass, which learned potentials quenched from the melt and DFT then relaxed. One cell's values scatter about the glass's. Springs kept the hot anions from pairing. So fast a quench leaves more disorder than a real glass has, and the composition may really crystallise or unmix. VASP then calculated the cells in r²SCAN+rVV10 at one k-point, without spin. A cell counts as relaxed if no force is over 0.15 eV/Å. A learned potential proposes how the ions follow a strain or a field, and directions in which it slides are pinned. That can leave one cell's modulus a fifth too high. The moduli are Voigt's averages, an upper bound. Neighbours are counted within 1.32 times the cation's usual distance to its three nearest anions, and their means are over the cations. The mean bond length averages each kind of bond's median. The formation energy is from the elements' crystals and molecules, whose runs had their own cutoff and k-meshes, with no correction. The electrons' responses are plain r²SCAN's. The spectrum is of independent electrons on a finer mesh, with the empty bands raised by HSE06's shift. Tauc's line is fitted where α is 30,000 to 200,000 per cm, and no gap is given where it ends well below the cells' lowest transitions. The index is at 633 nm, from ε∞ in a finite field, with that spectrum's dispersion.", "check_against_measurements": {"summary": "Against measurements on dense films and bulk glasses of oxides and oxynitrides, this method's mean error, and its root-mean-square error in a change, were: density 1% low and 5% (45 cases); Young's modulus 18% low and 21% (29 cases); index 1% high and 3% (34 cases); dielectric constant κ 3% low and 37% (76 cases); Tauc gap 13% low and 23% (31 cases, and 1 with no value). Over amorphous materials of all sorts, they were 1% high and 2% for 50 bond lengths, and 1% high and 13% for 53 coordination numbers. No formation energy or thermal conductivity was compared.", "properties": {"density": {"bar": "met", "least_change_taken_as_resolved": "12%"}, "Young's modulus": {"bar": "missed, with an error in a change of 21% (23% among films), against a bar of 11% and 64% for predicting no change", "least_change_taken_as_resolved": "26%"}, "refractive index": {"bar": "missed, with an error in a change of 4.1% among films, against a bar of 3.5% and 19% for predicting no change", "least_change_taken_as_resolved": "7%"}, "dielectric constant κ": {"bar": "missed, with an error in a change of 37% (45% among films), against a bar of 15% and 90% for predicting no change", "least_change_taken_as_resolved": "45%"}, "Tauc gap": {"bar": "missed, with an error in a change of 23%, against a bar of 9% and 39% for predicting no change", "least_change_taken_as_resolved": "26%"}, "mean bond length": {"bar": "missed, with an error in a change of 2.7% among films, against a bar of 2% and 22% for predicting no change", "least_change_taken_as_resolved": "4%"}, "mean coordination number": {"bar": "missed, with an error in a change of 13% (15% among films), against a bar of 10% and 69% for predicting no change", "least_change_taken_as_resolved": "17%"}}}, "atoms_in_the_cell": {"Al": 2, "B": 2, "N": 42, "O": 15, "Si": 36}, "density_g_per_cm3": 3.025, "youngs_modulus_gpa": 222.128, "mean_coordination": 4.025, "mean_bond_length_angstrom": 1.717, "formation_energy_ev_per_atom": -1.525, "static_dielectric_constant": 7.687, "refractive_index": 1.937, "tauc_gap_ev": 4.682, "bulk_modulus_gpa": 150.81, "shear_modulus_gpa": 88.531, "electronic_dielectric_constant": 3.662, "hse06_gap_between_levels_at_gamma_ev": 4.35, "failures": [], "structure_from_the_learned_potential": {"cubic_cell_side_angstrom": 10.176, "positions_angstrom": {"Al": [[7.081, 1.822, 8.917], [5.492, 4.312, 0.296]], "B": [[6.01, 0.928, 6.327], [5.727, 4.748, 8.125]], "N": [[0.107, 7.89, 7.524], [7.082, 8.319, 9.295], [2.736, 5.74, 0.394], [4.588, 0.139, 1.052], [9.09, 2.098, 9.33], [4.114, 7.064, 5.528], [1.741, 0.66, 1.712], [8.637, 1.576, 3.969], [2.997, 3.805, 8.448], [9.535, 9.715, 0.24], [0.773, 0.351, 7.907], [4.764, 7.714, 0.684], [3.059, 3.998, 5.549], [10.093, 5.631, 6.837], [1.443, 3.298, 0.397], [7.142, 3.971, 4.272], [2.852, 4.117, 2.736], [3.544, 1.42, 3.852], [0.5, 5.56, 2.013], [5.184, 8.098, 7.877], [5.624, 5.08, 1.923], [2.836, 0.992, 9.384], [8.327, 3.774, 6.897], [1.239, 2.033, 3.99], [2.208, 9.128, 3.948], [2.113, 8.618, 0.736], [7.675, 7.853, 6.509], [8.27, 5.383, 2.398], [5.608, 4.743, 6.714], [9.338, 7.083, 4.304], [3.348, 6.816, 2.797], [5.019, 5.637, 9.104], [4.37, 2.87, 0.557], [9.999, 9.241, 2.876], [6.39, 2.135, 5.659], [9.92, 4.169, 4.416], [1.562, 7.126, 5.14], [5.971, 1.534, 2.944], [6.629, 3.809, 8.93], [2.694, 6.554, 7.708], [9.99, 9.598, 5.323], [6.37, 0.54, 7.662]], "O": [[4.864, 4.998, 4.189], [9.553, 2.839, 1.927], [9.183, 4.506, 10.031], [6.701, 6.686, 4.082], [7.091, 8.903, 1.589], [8.052, 6.008, 8.408], [6.732, 1.622, 0.408], [5.347, 0.046, 5.474], [4.995, 9.132, 3.249], [9.018, 7.203, 0.511], [0.809, 3.152, 6.808], [8.67, 9.952, 7.875], [2.932, 9.224, 7.118], [7.597, 9.238, 4.21], [2.936, 1.648, 6.837]], "Si": [[2.933, 0.022, 0.639], [9.868, 4.125, 6.142], [5.564, 7.421, 9.372], [9.931, 2.97, 0.362], [6.75, 8.958, 7.705], [5.379, 1.632, 1.273], [8.178, 8.599, 0.389], [9.629, 5.599, 3.488], [9.665, 0.529, 9.009], [3.121, 7.289, 1.143], [9.908, 2.653, 3.539], [8.908, 6.873, 7.285], [0.544, 8.344, 4.326], [3.777, 7.825, 7.045], [0.644, 9.504, 1.416], [9.999, 9.46, 6.971], [2.439, 3.191, 6.918], [2.733, 2.98, 4.055], [5.452, 8.968, 1.677], [2.991, 7.635, 4.293], [7.775, 7.699, 4.761], [1.198, 6.766, 6.765], [3.203, 5.46, 8.923], [9.226, 5.747, 1.1], [4.134, 5.264, 2.77], [6.848, 3.739, 5.952], [2.101, 0.595, 3.423], [7.042, 2.265, 4.028], [2.928, 2.669, 9.814], [4.286, 5.306, 5.655], [2.441, 0.445, 7.808], [8.978, 10.08, 4.009], [8.216, 4.394, 8.523], [6.778, 5.284, 3.197], [4.956, 0.481, 3.93], [1.83, 4.64, 1.446]]}}, "structure_relaxed_by_dft": {"cubic_cell_side_angstrom": 10.168, "positions_angstrom": {"Al": [[7.072, 1.833, 8.909], [5.495, 4.302, 0.291]], "B": [[5.996, 0.924, 6.332], [5.731, 4.758, 8.112]], "N": [[0.109, 7.888, 7.528], [7.075, 8.32, 9.298], [2.737, 5.727, 0.392], [4.586, 0.126, 1.042], [9.081, 2.11, 9.319], [4.118, 7.066, 5.518], [1.743, 0.663, 1.69], [8.628, 1.576, 3.965], [3.008, 3.799, 8.43], [9.524, 9.713, 0.241], [0.762, 0.363, 7.901], [4.759, 7.701, 0.684], [3.068, 3.994, 5.535], [10.089, 5.621, 6.856], [1.443, 3.297, 0.381], [7.122, 3.963, 4.263], [2.852, 4.11, 2.73], [3.544, 1.412, 3.855], [0.497, 5.548, 2.016], [5.185, 8.097, 7.87], [5.615, 5.086, 1.909], [2.84, 0.986, 9.366], [8.318, 3.77, 6.892], [1.24, 2.04, 3.962], [2.198, 9.125, 3.935], [2.109, 8.601, 0.724], [7.672, 7.845, 6.508], [8.252, 5.391, 2.399], [5.608, 4.75, 6.703], [9.333, 7.08, 4.31], [3.328, 6.808, 2.792], [5.018, 5.635, 9.09], [4.376, 2.859, 0.546], [9.993, 9.235, 2.875], [6.377, 2.124, 5.654], [9.904, 4.17, 4.422], [1.567, 7.144, 5.161], [5.968, 1.512, 2.934], [6.624, 3.806, 8.924], [2.704, 6.547, 7.7], [9.978, 9.597, 5.324], [6.356, 0.551, 7.668]], "O": [[4.869, 5.01, 4.173], [9.542, 2.844, 1.926], [9.179, 4.511, 10.026], [6.695, 6.688, 4.081], [7.085, 8.88, 1.604], [8.04, 6.005, 8.408], [6.74, 1.62, 0.411], [5.34, 0.031, 5.479], [4.975, 9.116, 3.248], [9.014, 7.196, 0.507], [0.817, 3.147, 6.802], [8.651, 9.931, 7.879], [2.914, 9.211, 7.121], [7.588, 9.239, 4.218], [2.938, 1.642, 6.818]], "Si": [[2.935, 0.011, 0.624], [9.858, 4.118, 6.15], [5.56, 7.421, 9.367], [9.928, 2.968, 0.363], [6.762, 8.961, 7.706], [5.378, 1.619, 1.266], [8.175, 8.596, 0.399], [9.615, 5.596, 3.492], [9.649, 0.538, 9.004], [3.115, 7.277, 1.139], [9.893, 2.658, 3.54], [8.905, 6.869, 7.292], [0.547, 8.343, 4.333], [3.78, 7.825, 7.033], [0.644, 9.495, 1.412], [9.99, 9.456, 6.971], [2.448, 3.189, 6.904], [2.739, 2.974, 4.049], [5.446, 8.949, 1.678], [2.992, 7.633, 4.288], [7.766, 7.696, 4.764], [1.199, 6.761, 6.777], [3.21, 5.451, 8.914], [9.216, 5.745, 1.107], [4.127, 5.262, 2.757], [6.839, 3.73, 5.946], [2.101, 0.601, 3.4], [7.03, 2.255, 4.022], [2.935, 2.665, 9.799], [4.292, 5.307, 5.644], [2.432, 0.449, 7.796], [8.969, 10.076, 4.008], [8.21, 4.39, 8.52], [6.758, 5.284, 3.197], [4.956, 0.471, 3.935], [1.828, 4.631, 1.443]]}}, "run_times": ["melt and quench on the learned potential PET-MAD-S 1.6 (with VASP's single points, to correct its pressure), 6 runs (97 to 99 atoms): 6,144 to 6,675 s each on 4 vCPUs (AMD EPYC).", "r²SCAN+rVV10 relaxation in VASP, 6 runs (97 to 99 atoms): 199 to 785 s each on 16 vCPUs (AMD EPYC, Intel Xeon).", "r²SCAN response to a field in VASP, 4 runs (97 to 99 atoms): 735 to 1,102 s each on 16 vCPUs (AMD EPYC, Intel Xeon).", "r²SCAN+rVV10 force constants in VASP, 4 runs (97 to 99 atoms): 330 to 547 s each on 16 vCPUs (AMD EPYC, Intel Xeon).", "r²SCAN+rVV10 elastic constants in VASP, 6 runs (97 to 99 atoms): 650 to 1,197 s each on 16 vCPUs (AMD EPYC).", "HSE06 levels in VASP, 4 runs (97 to 99 atoms): 119 to 263 s each on 16 vCPUs (AMD EPYC, Intel Xeon).", "r²SCAN optical spectrum in VASP, 4 runs (97 to 99 atoms): 461 to 700 s each on 16 vCPUs (AMD EPYC)."]}